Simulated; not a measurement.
{"formula": "Ba2NiRuO6", "space_group": "R-3m", "property": "magnetic ground state among collinear orders", "method": {"name": "r²SCAN+U (U = 2.4 eV on Ni)", "program": "dft", "known_error": "On oxides and halides with a U in our tests, it told rightly whether a magnet has a net moment or is an antiferromagnet in 158 of 184, missed measured ordered moments by 0.3 μB on average, and gave an order to 10 of 11 that really have none. Its competing phases and elements may have used one too. Put on one zero, their energies agreed within 0.13 meV per atom in nine of ten, but about one magnetic run in fifty ended in another state."}, "notes": ["The moments are spins alone, and a site's is that within a sphere whose radius is about 0.4 of its atom's shortest bond. That holds only a third to three quarters of a 4d or 5d ion's spin.", "A label such as Ru1 counts that element's sites, in the structure's order.", "The polarisation is averaged over about 0.1 eV."], "caution": "Some of these results are doubtful; see the notes after them.", "structure": {"cell": {"a": 5.735, "c": 28.278}, "sites": [["Ba", "6c", 0, 0, 0.1266], ["Ba", "6c", 0, 0, 0.2871], ["Ni", "6c", 0, 0, 0.4083], ["Ru", "3a", 0, 0, 0], ["Ru", "3b", 0, 0, 0.5], ["O", "18h", 0.1542, 0.8458, 0.4588], ["O", "18h", 0.1589, 0.8411, 0.0389]], "relaxed_in": "r²SCAN+U (U = 2.4 eV on Ni)", "starting_structure": "a calculated one from the Alexandria database"}, "values": {"magnetic_order": "ferromagnetic", "kind_of_order_is_decided_in_this_method": true, "net_moment_μB_per_formula_unit": 4.0, "magnetisation_T": 0.35, "site_moments_μB": {"Ni": 1.65, "Ru1": 1.13, "Ru2": 1.12, "O1": 0.12, "O2": 0.1}, "spin_polarisation_at_fermi_level_percent": 100, "whole_band_gap_of_the_insulating_spin_eV": 1.33, "list_of_orders": [{"order": "parallel spins", "energy_meV_per_magnetic_atom": 0}, {"order": "spins opposed in half of the Ni–Ru2 pairs at 2.59 Å, none of the Ni–Ru1 pairs at 3.93 Å and none of the Ni–Ni pairs at 5.38 Å", "energy_meV_per_magnetic_atom": 11.7}, {"order": "spins opposed in half of the Ni–Ru2 pairs at 2.59 Å, half of the Ni–Ru1 pairs at 3.93 Å and all of the Ni–Ni pairs at 5.38 Å", "energy_meV_per_magnetic_atom": 11.8}, {"order": "spins opposed in none of the Ni–Ru2 pairs at 2.59 Å, all of the Ni–Ru1 pairs at 3.93 Å and none of the Ni–Ni pairs at 5.38 Å", "energy_meV_per_magnetic_atom": 29}, {"order": "Ni opposed to Ru (spins opposed in all of the Ni–Ru2 pairs at 2.59 Å, all of the Ni–Ru1 pairs at 3.93 Å and none of the Ni–Ni pairs at 5.38 Å)", "energy_meV_per_magnetic_atom": 33}]}, "ground_state": {"method": "r²SCAN+U", "program": "dft", "energy_above_hull_meV_per_atom": 31}, "notes_on_the_results": {"notes": ["By their coarse meshes of k-points, the list's energies can be several meV off.", "Another structure of this formula, one from Alexandria in space group Fm-3m, lies 9 meV per atom below the crystal.", "The pairs that O bridges at over 140° are Ni–O–Ru at 3.93 Å (176°).", "This is the lowest state found from 17 collinear starts. The list's distances and energies, per Ni or Ru atom, are from rougher runs with fewer k-points, on the structure relaxed from parallel spins. With the two compared states relaxed and with the full k-points, the best other state of short period lies 8.0 meV per Ni or Ru atom higher. An order that turns over less often, as with two layers up and two down, lies closer to parallel spins, at +7.4 meV per Ni or Ru atom with the full k-points, but isn't counted as the best other state. The list leaves out further states, from +11.9 up.", "The Ru ions lie on a symmetry axis and, by a rough count from the net moment, may have their d level partly filled. Uniform strains that split it led to no clearly lower state, but no run started from a Jahn–Teller distortion that alternates from ion to ion. So r²SCAN+U could have missed a gap that needs such a distortion, or an order of the orbitals or charges.", "The electrons with a U may settle in several states, and this is the lowest that a search found in this cell.", "It is a half-metal, with its gap in the minority spin.", "The crystal comes out as a metal with its U, which suits insulators: a U favours moments, and an order of charges or orbitals that would open a gap can be missed.", "The ground state leaves out spin–orbit coupling, which is strong on Ru, and can change or remove the moments, and with them the order and any gap."]}}